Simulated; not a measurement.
{"material": "amorphous Zr₅₁Ti₃₉Hf₁₀ oxide", "family": "optical oxide films and glasses", "design": {"base": "Zr", "second": "Ti", "second_percent": 39, "third": "Hf", "third_percent": 10, "fourth": null, "fourth_percent": 0}, "nominal_atomic_percent": {"Hf": 3.33, "O": 66.67, "Ti": 13.0, "Zr": 17.0}, "method": "One cell of this glass, which learned potentials quenched from the melt and DFT then relaxed. One cell's values scatter about the glass's. Springs kept the hot anions from pairing. So fast a quench leaves more disorder than a real glass has, and the composition may really crystallise or unmix. VASP then calculated the cells in r²SCAN+rVV10 at one k-point, without spin. A cell counts as relaxed if no force is over 0.15 eV/Å. A learned potential proposes how the ions follow a strain or a field, and directions in which it slides are pinned. That can leave one cell's modulus a fifth too high. The moduli are Voigt's averages, an upper bound. Neighbours are counted within 1.32 times the cation's usual distance to its three nearest anions, and their means are over the cations. The mean bond length averages each kind of bond's median. The formation energy is from the elements' crystals and molecules, whose runs had their own cutoff and k-meshes, with no correction. The electrons' responses are plain r²SCAN's. The spectrum is of independent electrons on a finer mesh, with the empty bands raised by HSE06's shift. Tauc's line is fitted where α is 30,000 to 200,000 per cm, and no gap is given where it ends well below the cells' lowest transitions. The index is at 633 nm, from ε∞ in a finite field, with that spectrum's dispersion.", "check_against_measurements": {"summary": "Against measurements on dense films and bulk glasses of oxides and oxynitrides, this method's mean error, and its root-mean-square error in a change, were: density 1% low and 5% (45 cases); Young's modulus 18% low and 21% (29 cases); index 1% high and 3% (34 cases); dielectric constant κ 3% low and 37% (76 cases); Tauc gap 13% low and 23% (31 cases, and 1 with no value). Over amorphous materials of all sorts, they were 1% high and 2% for 50 bond lengths, and 1% high and 13% for 53 coordination numbers. No formation energy or thermal conductivity was compared.", "properties": {"density": {"bar": "met", "least_change_taken_as_resolved": "12%"}, "Young's modulus": {"bar": "missed, with an error in a change of 21% (23% among films), against a bar of 11% and 64% for predicting no change", "least_change_taken_as_resolved": "26%"}, "refractive index": {"bar": "missed, with an error in a change of 4.1% among films, against a bar of 3.5% and 19% for predicting no change", "least_change_taken_as_resolved": "7%"}, "dielectric constant κ": {"bar": "missed, with an error in a change of 37% (45% among films), against a bar of 15% and 90% for predicting no change", "least_change_taken_as_resolved": "57%"}, "Tauc gap": {"bar": "missed, with an error in a change of 23%, against a bar of 9% and 39% for predicting no change", "least_change_taken_as_resolved": "26%"}, "mean bond length": {"bar": "missed, with an error in a change of 2.7% among films, against a bar of 2% and 22% for predicting no change", "least_change_taken_as_resolved": "4%"}, "mean coordination number": {"bar": "missed, with an error in a change of 13% (15% among films), against a bar of 10% and 69% for predicting no change", "least_change_taken_as_resolved": "17%"}}}, "known_limit": "In the comparison with measurements, five of nine films with much La or Zr had a calculated κ of 1.6 to 1.8 times the measured one, though two of LaLuO₃ had a third too little. So a rise in κ that comes from adding either may not be real.", "atoms_in_the_cell": {"Hf": 3, "O": 66, "Ti": 13, "Zr": 17}, "density_g_per_cm3": 5.171, "youngs_modulus_gpa": 141.092, "mean_coordination": 6.273, "mean_bond_length_angstrom": 2.063, "formation_energy_ev_per_atom": -3.544, "static_dielectric_constant": 22.357, "refractive_index": 2.237, "tauc_gap_ev": 4.436, "bulk_modulus_gpa": 124.904, "shear_modulus_gpa": 53.781, "electronic_dielectric_constant": 4.79, "hse06_gap_between_levels_at_gamma_ev": 4.405, "failures": [], "structure_from_the_learned_potential": {"cubic_cell_side_angstrom": 10.66, "positions_angstrom": {"Hf": [[3.166, 1.788, 5.517], [7.542, 7.639, 0.338], [8.457, 4.279, 5.468]], "O": [[9.073, 8.567, 10.168], [8.601, 1.895, 9.189], [8.715, 0.597, 1.004], [10.558, 6.483, 8.989], [4.458, 7.552, 5.089], [1.077, 9.07, 8.929], [4.647, 2.434, 4.146], [0.02, 10.365, 2.995], [7.565, 0.601, 6.489], [2.918, 8.549, 1.937], [9.844, 3.991, 10.161], [2.917, 0.806, 7.722], [7.248, 2.584, 2.763], [7.439, 5.023, 7.204], [1.035, 4.915, 1.506], [5.857, 0.672, 2.447], [0.453, 1.302, 8.564], [3.392, 3.243, 1.865], [8.673, 4.624, 3.314], [4.443, 9.767, 3.882], [1.543, 8.133, 4.034], [2.032, 6.805, 0.118], [5.633, 4.777, 2.773], [0.165, 3.601, 4.384], [1.931, 6.135, 5.987], [2.609, 10.234, 5.581], [7.137, 3.455, 0.348], [7.862, 6.022, 1.513], [6.633, 3.312, 5.582], [8.65, 7.693, 7.44], [7.65, 5.979, 9.58], [6.305, 3.063, 8.299], [6.253, 7.624, 3.033], [1.91, 1.302, 3.916], [6.207, 7.987, 9.439], [9.305, 8.185, 4.746], [2.646, 0.358, 1.422], [1.667, 4.286, 8.306], [3.496, 8.177, 7.277], [6.253, 9.242, 0.935], [0.515, 8.369, 6.621], [1.408, 2.704, 10.47], [8.758, 2.191, 4.925], [7.205, 6.019, 4.744], [10.05, 5.669, 5.773], [4.048, 3.056, 7.076], [10.271, 2.564, 2.049], [2.561, 3.758, 4.795], [5.022, 0.858, 5.999], [7.159, 10.085, 4.264], [8.477, 8.513, 2.068], [0.366, 10.614, 0.261], [1.453, 2.406, 6.583], [9.488, 3.517, 7.168], [3.459, 5.9, 3.13], [10.511, 0.442, 5.777], [9.533, 10.025, 7.734], [5.353, 10.125, 8.055], [6.47, 8.445, 6.453], [4.978, 5.852, 7.652], [0.409, 8.284, 1.388], [10.59, 6.296, 3.277], [4.688, 5.073, 5.319], [5.786, 0.828, 10.109], [3.68, 9.434, 9.988], [3.641, 2.19, 9.664]], "Ti": [[0.349, 7.312, 5.216], [10.468, 4.286, 2.739], [10.054, 8.192, 8.63], [3.818, 4.001, 3.518], [5.529, 4.161, 6.845], [9.89, 9.642, 1.482], [5.38, 9.61, 9.883], [7.186, 4.276, 2.031], [2.888, 2.007, 0.721], [5.405, 6.311, 3.99], [2.02, 2.384, 8.501], [5.997, 9.534, 2.909], [3.668, 6.597, 6.445]], "Zr": [[1.833, 6.802, 2.253], [1.927, 9.145, 0.171], [5.013, 1.461, 8.227], [10.537, 1.475, 3.953], [0.937, 5.203, 10.053], [4.618, 9.44, 6.153], [9.234, 1.437, 7.17], [6.837, 6.883, 7.852], [6.958, 1.446, 0.969], [8.51, 6.878, 3.358], [0.984, 4.363, 6.233], [1.178, 10.245, 7.212], [8.272, 9.314, 6.144], [2.396, 9.922, 3.399], [8.11, 4.032, 9.046], [6.579, 1.508, 4.527], [10.14, 1.798, 10.539]]}}, "structure_relaxed_by_dft": {"cubic_cell_side_angstrom": 10.653, "positions_angstrom": {"Hf": [[3.16, 1.792, 5.503], [7.546, 7.626, 0.317], [8.454, 4.263, 5.449]], "O": [[9.09, 8.563, 10.159], [8.603, 1.897, 9.199], [8.717, 0.601, 1.002], [10.566, 6.474, 8.961], [4.435, 7.543, 5.106], [1.077, 9.072, 8.917], [4.637, 2.438, 4.133], [10.65, 10.353, 2.996], [7.537, 0.606, 6.532], [2.93, 8.541, 1.936], [9.855, 3.992, 10.152], [2.933, 0.803, 7.725], [7.23, 2.585, 2.749], [7.442, 5.015, 7.188], [1.029, 4.922, 1.505], [5.859, 0.659, 2.418], [0.462, 1.308, 8.569], [3.382, 3.256, 1.873], [8.654, 4.622, 3.31], [4.446, 9.758, 3.879], [1.547, 8.118, 4.037], [2.029, 6.817, 0.112], [5.625, 4.78, 2.776], [0.118, 3.598, 4.397], [1.907, 6.126, 5.995], [2.606, 10.244, 5.573], [7.139, 3.466, 0.339], [7.843, 6.02, 1.51], [6.624, 3.308, 5.58], [8.654, 7.702, 7.416], [7.657, 5.981, 9.558], [6.305, 3.069, 8.299], [6.275, 7.626, 3.091], [1.89, 1.308, 3.911], [6.229, 7.988, 9.4], [9.295, 8.174, 4.734], [2.647, 0.365, 1.437], [1.683, 4.266, 8.296], [3.447, 8.183, 7.276], [6.229, 9.184, 0.937], [0.501, 8.382, 6.609], [1.435, 2.692, 10.466], [8.724, 2.174, 4.914], [7.194, 6.001, 4.759], [10.027, 5.668, 5.761], [4.055, 3.047, 7.07], [10.265, 2.569, 2.043], [2.536, 3.766, 4.801], [5.016, 0.854, 5.983], [7.177, 10.1, 4.26], [8.466, 8.5, 2.049], [0.38, 10.603, 0.27], [1.459, 2.379, 6.583], [9.501, 3.511, 7.152], [3.461, 5.907, 3.139], [10.477, 0.431, 5.776], [9.522, 10.026, 7.753], [5.333, 10.098, 8.041], [6.471, 8.453, 6.429], [4.976, 5.858, 7.632], [0.416, 8.28, 1.406], [10.575, 6.289, 3.279], [4.681, 5.051, 5.306], [5.813, 0.801, 10.084], [3.683, 9.435, 9.989], [3.662, 2.188, 9.66]], "Ti": [[0.339, 7.301, 5.211], [10.459, 4.288, 2.736], [10.057, 8.191, 8.612], [3.806, 4.01, 3.536], [5.53, 4.16, 6.847], [9.873, 9.634, 1.476], [5.385, 9.586, 9.869], [7.171, 4.279, 2.026], [2.912, 2.004, 0.73], [5.382, 6.303, 4.005], [2.043, 2.373, 8.501], [6.003, 9.526, 2.903], [3.637, 6.602, 6.465]], "Zr": [[1.824, 6.808, 2.259], [1.929, 9.131, 0.17], [5.026, 1.448, 8.21], [10.514, 1.466, 3.957], [0.954, 5.203, 10.039], [4.602, 9.429, 6.146], [9.219, 1.43, 7.198], [6.849, 6.887, 7.809], [6.964, 1.457, 0.95], [8.483, 6.874, 3.366], [0.961, 4.346, 6.24], [1.181, 10.253, 7.206], [8.279, 9.33, 6.129], [2.398, 9.914, 3.399], [8.111, 4.042, 9.039], [6.575, 1.511, 4.53], [10.161, 1.791, 10.537]]}}, "run_times": ["melt and quench on the learned potential PET-MAD-S 1.6 (with VASP's single points, to correct its pressure), 6 runs (99 to 102 atoms): 6,237 to 7,175 s each on 4 vCPUs (AMD EPYC).", "r²SCAN+rVV10 relaxation in VASP, 6 runs (99 to 102 atoms): 352 to 583 s each on 16 vCPUs (AMD EPYC, Intel Xeon).", "r²SCAN response to a field in VASP, 4 runs (99 to 102 atoms): 1,768 to 2,610 s each on 16 vCPUs (AMD EPYC).", "r²SCAN+rVV10 force constants in VASP, 4 runs (99 to 102 atoms): 635 to 1,057 s each on 16 vCPUs (AMD EPYC).", "r²SCAN+rVV10 elastic constants in VASP, 5 runs (99 to 102 atoms): 960 to 1,987 s each on 16 vCPUs (AMD EPYC, Intel Xeon).", "HSE06 levels in VASP, 4 runs (99 to 102 atoms): 310 to 418 s each on 16 vCPUs (AMD EPYC).", "r²SCAN optical spectrum in VASP, 4 runs (99 to 102 atoms): 630 to 1,137 s each on 16 vCPUs (AMD EPYC).", "r²SCAN+rVV10 elastic constants in VASP, with no result: 1,290 s on 16 vCPUs (AMD EPYC)."]}